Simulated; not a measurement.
{"formula": "Cu2SnTe2", "space_group": "C2/c", "property": "band gap", "method": {"name": "HSE06, without phonons or spin–orbit coupling, but for the values that name the coupling", "program": "dft", "known_error": "In our tests on 80 compounds of Cu or Ag, HSE06 missed the measured gap by 0.35 eV on average, and was usually too narrow."}, "notes": ["HSE06's band edges were sought on its k-mesh, at points where the ground state's bands lie at or near their edges, and where its own levels pointed to a narrower gap. So a place that symmetry doesn't fix is usually taken from those bands, and is only rough.", "The change that spin–orbit coupling makes to the gap is from HSE06 made self-consistent with it.", "Coordinates of k are in the reciprocal axes of the conventional cell."], "values": {"band_gap_eV": 0.38, "gap_type": "indirect", "valence_top_at": "near k = (0.14, 0, 0.43)", "conduction_bottom_at": "near k = (0.17, 0, 0.33)", "least_direct_gap_eV": 0.49, "least_direct_gap_at": "near k = (0.11, 0, 0.41)", "band_gap_with_spin_orbit_eV": 0.37, "least_direct_gap_with_spin_orbit_eV": 0.47}, "structure": {"cell": {"a": 8.28, "b": 13.012, "c": 6.256, "beta": 129.57}, "sites": [["Cu", "8f", 0.1658, 0.0321, 0.0598], ["Sn", "4e", 0, 0.393, 0.25], ["Te", "4e", 0, 0.13, 0.25], ["Te", "4e", 0, 0.6313, 0.25]], "relaxed_in": "r²SCAN+rVV10", "starting_structure": "a calculated one from the Alexandria database"}, "ground_state": {"method": "r²SCAN+rVV10", "program": "dft", "energy_above_hull_meV_per_atom": 116, "band_gap_eV": 0.22, "band_gap_with_spin_orbit_eV": 0.22, "magnetic_order": "none"}, "notes_on_the_results": {"notes": ["At their nearest, the two edges' k-points lie 0.11 Å⁻¹ apart.", "The coupling changes the ground state's gap by at most a third, and on average narrows its direct gaps by under a third of the least one, so the bands are taken not to be inverted by it."]}, "run_times": {"this_property": ["HSE06 single point with band energies, 10 runs (10 atoms): from 23 s (36 k-points, bands at 8 k-points) to 40 s (60 k-points, bands at 15 k-points) on 16 vCPUs (AMD EPYC), summing to 4.9 min.", "HSE06 single point, 3 runs (10 atoms): from 14 s (3×3×3 k-mesh) to 23 s (60 k-points) on 16 vCPUs (AMD EPYC), summing to 51 s.", "HSE06+SOC single point with band energies, 3 runs (10 atoms, 36 k-points): from 85 s (bands at 3 k-points) to 3.4 min (bands at 16 k-points) on 32 vCPUs (AMD EPYC), summing to 7.9 min.", "Together these used 5.8 vCPU-hours."]}}